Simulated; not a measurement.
{"formula": "Ta3CoN", "space_group": "P-1", "property": "altermagnetism and spin splitting", "method": {"name": "r²SCAN", "program": "dft", "known_error": "Its classing of a given order agreed with a second analysis for all 137 antiferromagnets in our tests, so it is as sure as the calculated order and structure."}, "notes": ["These values belong to the calculated collinear order, which may well not be the real one, and another order would have others.", "The values leave out spin–orbit coupling.", "The remaining notes are on the crystal's structure and ground state.", "r²SCAN can give a metal moments that are too large, or that the real one lacks, and can choose the wrong order."], "structure": {"cell": {"a": 5.463, "b": 6.321, "c": 8.795, "alpha": 69.26, "beta": 84.24, "gamma": 73.27}, "sites": [["Ta", "2i", 0.103, 0.0992, 0.751], ["Ta", "2i", 0.1449, 0.5882, 0.7493], ["Ta", "2i", 0.2678, 0.1612, 0.0497], ["Ta", "2i", 0.2701, 0.9583, 0.4512], ["Ta", "2i", 0.2806, 0.461, 0.4357], ["Ta", "2i", 0.286, 0.64, 0.0638], ["Co", "2i", 0.4929, 0.7898, 0.7459], ["Co", "2i", 0.4942, 0.2178, 0.7514], ["N", "1a", 0, 0, 0], ["N", "1c", 0, 0.5, 0], ["N", "2i", 0.0003, 0.2586, 0.4972]], "relaxed_in": "r²SCAN", "starting_structure": "a calculated one from the Alexandria database"}, "values": {"is_altermagnet": false, "largest_spin_moment_within_a_sphere_μB": 0.58}, "ground_state": {"method": "r²SCAN", "program": "dft", "energy_above_hull_meV_per_atom": 57, "magnetic_order": "antiferromagnetic"}, "notes_on_the_results": {"notes": ["In the calculated order, spins are parallel out to 2.72 Å, and opposed in all of the Co1–Co2 pairs at 3.60 Å and in none of the Co1–Co1 pairs at 4.21 Å. An element's sites are numbered as they come in the structure. The real crystal's pattern can be another.", "It isn't an altermagnet, since a translation takes one spin's atoms to the other's, which makes the two spins' bands the same at every k-point. None of the orders that were searched is one.", "The remaining notes are on the crystal's structure and ground state.", "The crystal's relaxation began in space group Cmcm with 10 atoms in the primitive cell, and didn't keep that symmetry."]}}